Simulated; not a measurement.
{"formula": "ZnGaAlSe4", "space_group": "I-4", "property": "lattice thermal conductivity", "of": {"temperature_K": 600}, "method": {"name": "the phonons' Boltzmann equation with three-phonon, four-phonon and isotope scattering, and wave-like tunnelling between branches, on forces from r²SCAN", "program": "The DFT code, phono3py 4.13 and FourPhonon 1.3, with our own scripts for the force constants", "known_error": "In our test of r²SCAN near 300 K on 44 crystals that are bonded in three dimensions, it lay typically 13% above single crystals' measured values and 50% above polycrystals', and one in ten was off by a factor of 2."}, "notes": ["Ga and Al are ordered here on sites with like surroundings, over which a real sample may mix them at random. The conductivity is the ordered model's. Scattering by disorder is left out, so the disordered alloy's may be several times lower, above all where it mixes unlike masses.", "The conductivity is a mean over directions, for the perfect lattice as it is at 0 K, whether or not that survives to this temperature.", "The force constants were fitted to the forces in 206 randomly displaced supercells, with Born charges found by perturbation theory with r²SCAN.", "The strongest bonds set the cubic forces' share, which says little of a loosely held atom.", "The carriers' medians are weighted by the heat that each mode carries, and that of the free path needn't be the product of the other two. These medians follow whichever modes still carry the heat, so more scattering can raise them.", "Branches are counted from the lowest at each wavevector.", "The phonons' mesh has 1,690 wavevectors, and a listed mode's share of the heat is that of all its equivalent wavevectors together. The modes nearest Γ also stand for the longer waves that the mesh misses, so their shares, and those of the lowest frequencies, depend on the mesh.", "Tunnelling between branches is in the conductivity, and is left out of the shares of the heat and of the medians.", "Wavevectors q are in the reciprocal axes of the conventional cell.", "The remaining notes are on the crystal's structure and ground state.", "The gap in r²SCAN is typically 20 to 30% too narrow, by our tests."], "caution": "The crystal's structure or ground state is in some doubt; see the notes after the results.", "structure": {"cell": {"a": 5.456, "c": 11.304}, "sites": [["Zn", "2a", 0, 0, 0], ["Ga", "2c", 0, 0.5, 0.25], ["Al", "2d", 0, 0.5, 0.75], ["Se", "8g", 0.2343, 0.2373, 0.6211]], "relaxed_in": "r²SCAN", "starting_structure": "a calculated one from the Alexandria database"}, "values": {"conductivity_W_per_m_K": 4.3, "conductivity_by_axis_W_per_m_K": {"a": 4.5, "b": 4.5, "c": 3.9}, "isotopically_pure_conductivity_W_per_m_K": 4.4, "conductivity_in_100_nm_grains_W_per_m_K": 2.7, "conductivity_by_axis_within_one_100_nm_grain_W_per_m_K": {"a": 2.9, "b": 2.9, "c": 2.3}, "frequency_below_which_heat_is_carried_in_100_nm_grains_cm-1": {"50%": 51, "90%": 97}, "percent_of_heat_by_the_lowest_three_branches_in_100_nm_grains": 79, "lattice_thermal_diffusivity_mm2_per_s": 2.6, "isochoric_heat_capacity_MJ_per_m3_K": 1.69, "heat_carriers": {"median_free_path_nm": 52, "median_speed_km_per_s": 2.2, "median_lifetime_ps": 22, "percent_of_heat_capacity_that_carries_half_the_heat": 1.2}, "frequency_below_which_heat_is_carried_cm-1": {"50%": 44, "90%": 85}, "percent_of_heat_by_frequency_cm-1": {"0 to 20": 14, "20 to 40": 31, "40 to 60": 32, "60 to 80": 11, "80 to 100": 6, "100 to 120": 2, "over 120": 4}, "percent_of_heat_by_branch": {"1": 34, "2": 27, "3": 25, "4": 3, "5": 2, "6": 3, "7 to 21": 6}, "modes_that_carry_the_most_heat": [{"branch": 3, "at": "q = (1/13, 0, 0)", "equivalent_wavevectors": 4, "frequency_cm-1": 18, "speed_km_per_s": 3.8, "lifetime_ps": 120, "percent_of_heat": 3.8}, {"branch": 3, "at": "q = (1/13, 0, 1/5)", "equivalent_wavevectors": 8, "frequency_cm-1": 31, "speed_km_per_s": 3.9, "lifetime_ps": 31, "percent_of_heat": 2.2}, {"branch": 1, "at": "q = (1/13, 0, 1/5)", "equivalent_wavevectors": 8, "frequency_cm-1": 15, "speed_km_per_s": 2.1, "lifetime_ps": 100, "percent_of_heat": 2.1}, {"branch": 2, "at": "q = (1/13, 0, 0)", "equivalent_wavevectors": 4, "frequency_cm-1": 14, "speed_km_per_s": 3.0, "lifetime_ps": 100, "percent_of_heat": 2.0}, {"branch": 3, "at": "q = (0, 0, 1/5)", "equivalent_wavevectors": 2, "frequency_cm-1": 22, "speed_km_per_s": 3.7, "lifetime_ps": 94, "percent_of_heat": 2.0}, {"branch": 1, "at": "q = (1/13, 0, 0)", "equivalent_wavevectors": 4, "frequency_cm-1": 12, "speed_km_per_s": 2.6, "lifetime_ps": 130, "percent_of_heat": 1.9}, {"branch": 3, "at": "q = (1/13, 1/13, 1/5)", "equivalent_wavevectors": 8, "frequency_cm-1": 40, "speed_km_per_s": 4.2, "lifetime_ps": 24, "percent_of_heat": 1.6}, {"branch": 2, "at": "q = (1/13, 0, 1/5)", "equivalent_wavevectors": 8, "frequency_cm-1": 23, "speed_km_per_s": 2.9, "lifetime_ps": 41, "percent_of_heat": 1.6}], "heat_capacity_weighted_anharmonic_linewidth_percent_of_frequency": 1.9, "cubic_forces_at_classical_thermal_displacements_percent_of_harmonic": 25, "four_phonon_percent_of_heat_carrying_phonons_scattering": 14, "tunnelling_percent_of_conductivity": 2}, "ground_state": {"method": "r²SCAN", "program": "dft", "energy_above_hull_meV_per_atom": 10, "magnetic_order": "none"}, "notes_on_the_results": {"notes": ["The conductivity would be 18% higher without four-phonon scattering, and 1% lower in the relaxation-time approximation.", "Our own correction for the longest sound waves, which phono3py's mesh samples poorly, gives 10% of the conductivity.", "The grains' walls are taken to scatter every phonon. The conductivity in grains includes 0.10 W/(m K) of tunnelling, which was calculated again with the walls' scattering added to the modes' widths. The values by axis within one grain include tunnelling.", "By the fitted force constants, the lowest optical mode at Γ is 86 cm⁻¹, moving the atoms mostly perpendicular to c, with 56% of its kinetic energy on Se, 22% on Zn and 19% on Ga; and the lowest mode of the waves that double the cell, at q = (1/2, 1/2, 0), is 52 cm⁻¹, with 56% of its kinetic energy on Se, 29% on Zn and 12% on Ga. A mode can be low because its atoms are heavy, so these shares needn't show which atom is held most loosely.", "A separate calculation of its harmonic spectrum, by frozen waves, found no imaginary mode at its own wavevectors.", "The remaining notes are on the crystal's structure and ground state.", "Another structure of this formula, one from OQMD in space group I-4 too but with its atoms arranged differently, lies 9 meV per atom below the crystal."]}, "run_times": {"this_property": ["Drawing of randomly displaced supercells: 1 s on 4 vCPUs (Intel Xeon).", "r²SCAN single point, 42 runs: from 7 s (35 atoms, 12 k-points) to 34 s (28 atoms, 18 k-points) on 16 vCPUs, summing to 10 min.", "r²SCAN single point, 168 runs: from 13 s (35 atoms, 6 k-points) to 86 s (35 atoms, 9 k-points) on 4 vCPUs, summing to 1.9 h.", "r²SCAN DFPT permittivity and Born charges with their ground state (7 atoms, 5×5×5 k-mesh, further k-points of its own for the field's response): 19 s on 16 vCPUs (AMD EPYC).", "phono3py and FourPhonon, phonon Boltzmann transport with three-phonon scattering and randomly sampled four-phonon processes, after a fit of force constants to given forces (7 atoms, 1,690 three-phonon q-points): 4.8 min on 16 vCPUs (AMD EPYC).", "Together these used 12 vCPU-hours."]}}